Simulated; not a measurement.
{"series": "Core levels of the products of the adsorption of the chlorosilanes on bare Mo(110)", "what_changes": "the number of Cl", "about": "These values are gathered from the members' own records, and the series may have further members that aren't given here. A pair of members is compared in the methods that have both. The methods disagree on it if two put it in opposite orders, each by more than any stated margin, and it's otherwise too close to tell if one is within that margin. Signs are counted likewise. A percentage is null where the mean size is within the margin. Agreement between methods doesn't show that they're right.", "quantities": [{"quantity": "Si 2p3/2 binding energy from the Fermi level, in eV", "methods_and_checks": ["Plane-wave PAW DFT in VASP 6.6.1, as the difference of total energies with and without a core hole, corrected on a surface for the hole's periodic images. Each functional takes the same structure, which r²SCAN+rVV10 in our DFT code relaxed, mostly from a learned potential's proposal. Each element's binding energies are tied to one measured line, so the functionals' agreement on their size shows little, and it's their changes between members that test them. The runs have a frozen core, and on our test molecules r²SCAN's 2p shifts of Al, Si, P and S were on average 6 to 7% larger than all-electron PySCF's, by up to 0.6 eV, and some metals' were off by as large a share or more. A small shift whose initial- and final-state parts nearly cancel can be off by a larger one. A member with unlike atoms of an element gives the sort that its note names. Unless the quantity names an element, that atom can be of another element from one member to the next, as the one that binds comes first. Outside metals each face has its own zero, its vacuum level, so a change of binding energy between faces includes that of their potentials, and spectra wouldn't show it as it stands. Members can differ in their site and coverage, and their own records have the known errors."], "members": [{"member": "SiH4", "note": "2p3/2 of Si in SiH, bonded to H, and to 4 Mo of the surface; its sort is unchecked against measurements", "r²SCAN": 98.9, "RPBE": 98.99, "PBEsol": 99.1}, {"member": "SiH3Cl", "note": "2p3/2 of Si in SiH2, bonded to 2 H, and to 4 Mo of the surface; its sort is unchecked against measurements", "r²SCAN": 99.1, "RPBE": 99.2, "PBEsol": 99.29}, {"member": "SiH2Cl2", "note": "2p3/2 of Si in SiH2, bonded to 2 H, and to 3 Mo of the surface; its sort is unchecked against measurements", "r²SCAN": 98.99, "RPBE": 99.08, "PBEsol": 99.17}, {"member": "SiHCl3", "note": "2p3/2 of Si in SiH, bonded to H, and to 4 Mo of the surface; its sort is unchecked against measurements", "r²SCAN": 98.67, "RPBE": 98.79, "PBEsol": 98.91}, {"member": "SiCl4", "note": "2p3/2 of Si in ClSi, bonded to Cl, and to 4 Mo of the surface; its sort is unchecked against measurements", "r²SCAN": 99.11, "RPBE": 99.19, "PBEsol": 99.33}], "agreement": {"margin": 0.1, "all methods": {"on_each_member's_sign": {"agree": 5, "disagree": 0}, "on_each_pair's_order": {"agree": 8, "disagree": 0, "too_close_to_tell": 2}}, "RPBE against r²SCAN": {"on_each_member's_sign": {"agree": 5, "disagree": 0}, "on_each_pair's_order": {"agree": 8, "disagree": 0, "too_close_to_tell": 2}, "mean_difference": 0.096, "mean_absolute_difference_as_percent_of_the_mean_size": 0.1, "mean_absolute_difference_in_changes_between_members_as_percent_of_their_mean_size": 8.3}, "PBEsol against r²SCAN": {"on_each_member's_sign": {"agree": 5, "disagree": 0}, "on_each_pair's_order": {"agree": 8, "disagree": 0, "too_close_to_tell": 2}, "mean_difference": 0.206, "mean_absolute_difference_as_percent_of_the_mean_size": 0.2, "mean_absolute_difference_in_changes_between_members_as_percent_of_their_mean_size": 13.9}}}, {"quantity": "shift of the named atom's line from the free molecule's, in eV", "methods_and_checks": ["Plane-wave PAW DFT in VASP 6.6.1, as the difference of total energies with and without a core hole, corrected on a surface for the hole's periodic images. Each functional takes the same structure, which r²SCAN+rVV10 in our DFT code relaxed, mostly from a learned potential's proposal. Each element's binding energies are tied to one measured line, so the functionals' agreement on their size shows little, and it's their changes between members that test them. The runs have a frozen core, and on our test molecules r²SCAN's 2p shifts of Al, Si, P and S were on average 6 to 7% larger than all-electron PySCF's, by up to 0.6 eV, and some metals' were off by as large a share or more. A small shift whose initial- and final-state parts nearly cancel can be off by a larger one. A member with unlike atoms of an element gives the sort that its note names. Unless the quantity names an element, that atom can be of another element from one member to the next, as the one that binds comes first. Outside metals each face has its own zero, its vacuum level, so a change of binding energy between faces includes that of their potentials, and spectra wouldn't show it as it stands. Members can differ in their site and coverage, and their own records have the known errors."], "members": [{"member": "SiH4", "note": "2p3/2 of Si in SiH, bonded to H, and to 4 Mo of the surface; counted from free SiH4's Si bonded to 4 H; its sort is unchecked against measurements", "r²SCAN": -3.56, "RPBE": -3.66, "PBEsol": -3.25}, {"member": "SiH3Cl", "note": "2p3/2 of Si in SiH2, bonded to 2 H, and to 4 Mo of the surface; counted from free SiH3Cl's Si bonded to 3 H and Cl; its sort is unchecked against measurements", "r²SCAN": -4.31, "RPBE": -4.32, "PBEsol": -3.97}, {"member": "SiH2Cl2", "note": "2p3/2 of Si in SiH2, bonded to 2 H, and to 3 Mo of the surface; counted from free SiH2Cl2's Si bonded to 2 H and 2 Cl; its sort is unchecked against measurements", "r²SCAN": -5.22, "RPBE": -5.16, "PBEsol": -4.83}, {"member": "SiHCl3", "note": "2p3/2 of Si in SiH, bonded to H, and to 4 Mo of the surface; counted from free SiHCl3's Si bonded to H and 3 Cl; its sort is unchecked against measurements", "r²SCAN": -6.24, "RPBE": -6.09, "PBEsol": -5.73}, {"member": "SiCl4", "note": "2p3/2 of Si in ClSi, bonded to Cl, and to 4 Mo of the surface; counted from free SiCl4's Si bonded to 4 Cl; its sort is unchecked against measurements", "r²SCAN": -6.46, "RPBE": -6.28, "PBEsol": -5.92}], "agreement": {"margin": 0.1, "all methods": {"on_each_member's_sign": {"agree": 5, "disagree": 0}, "on_each_pair's_order": {"agree": 10, "disagree": 0}}, "RPBE against r²SCAN": {"on_each_member's_sign": {"agree": 5, "disagree": 0}, "on_each_pair's_order": {"agree": 10, "disagree": 0}, "mean_difference": 0.056, "mean_absolute_difference_as_percent_of_the_mean_size": 1.9, "mean_absolute_difference_in_changes_between_members_as_percent_of_their_mean_size": 9.3}, "PBEsol against r²SCAN": {"on_each_member's_sign": {"agree": 5, "disagree": 0}, "on_each_pair's_order": {"agree": 10, "disagree": 0}, "mean_difference": 0.418, "mean_absolute_difference_as_percent_of_the_mean_size": 8.1, "mean_absolute_difference_in_changes_between_members_as_percent_of_their_mean_size": 8.2}}}, {"quantity": "shift from the substrate's own line, of a surface atom that the species has changed, in eV", "methods_and_checks": ["Plane-wave PAW DFT in VASP 6.6.1, as the difference of total energies with and without a core hole, corrected on a surface for the hole's periodic images. Each functional takes the same structure, which r²SCAN+rVV10 in our DFT code relaxed, mostly from a learned potential's proposal. Each element's binding energies are tied to one measured line, so the functionals' agreement on their size shows little, and it's their changes between members that test them. The runs have a frozen core, and on our test molecules r²SCAN's 2p shifts of Al, Si, P and S were on average 6 to 7% larger than all-electron PySCF's, by up to 0.6 eV, and some metals' were off by as large a share or more. A small shift whose initial- and final-state parts nearly cancel can be off by a larger one. A member with unlike atoms of an element gives the sort that its note names. Unless the quantity names an element, that atom can be of another element from one member to the next, as the one that binds comes first. Outside metals each face has its own zero, its vacuum level, so a change of binding energy between faces includes that of their potentials, and spectra wouldn't show it as it stands. Members can differ in their site and coverage, and their own records have the known errors."], "members": [{"member": "SiH4", "note": "3d5/2 of surface Mo bonded to H and 10 Mo, and to Si of the species; its sort is unchecked against measurements", "r²SCAN": -0.2, "RPBE": -0.21, "PBEsol": -0.23}, {"member": "SiH3Cl", "note": "3d5/2 of surface Mo bonded to 10 Mo, and to Si of the species; its sort is unchecked against measurements", "r²SCAN": -0.25, "RPBE": -0.26, "PBEsol": -0.27}, {"member": "SiH2Cl2", "note": "3d5/2 of surface Mo bonded to 10 Mo, and to Si of the species; its sort is unchecked against measurements", "r²SCAN": -0.33, "RPBE": -0.33, "PBEsol": -0.34}, {"member": "SiHCl3", "note": "3d5/2 of surface Mo bonded to 10 Mo, and to Si and Cl of the species; its sort is unchecked against measurements", "r²SCAN": -0.1, "RPBE": -0.12, "PBEsol": -0.13}, {"member": "SiCl4", "note": "3d5/2 of surface Mo bonded to 10 Mo, and to Si of the species; its sort is unchecked against measurements", "r²SCAN": -0.36, "RPBE": -0.36, "PBEsol": -0.36}], "agreement": {"margin": 0.1, "all methods": {"on_each_member's_sign": {"agree": 4, "disagree": 0, "too_close_to_tell": 1}, "on_each_pair's_order": {"agree": 5, "disagree": 0, "too_close_to_tell": 5}}, "RPBE against r²SCAN": {"on_each_member's_sign": {"agree": 4, "disagree": 0, "too_close_to_tell": 1}, "on_each_pair's_order": {"agree": 5, "disagree": 0, "too_close_to_tell": 5}, "mean_difference": -0.008, "mean_absolute_difference_as_percent_of_the_mean_size": 3.2, "mean_absolute_difference_in_changes_between_members_as_percent_of_their_mean_size": 7.7}, "PBEsol against r²SCAN": {"on_each_member's_sign": {"agree": 4, "disagree": 0, "too_close_to_tell": 1}, "on_each_pair's_order": {"agree": 5, "disagree": 0, "too_close_to_tell": 5}, "mean_difference": -0.018, "mean_absolute_difference_as_percent_of_the_mean_size": 7.3, "mean_absolute_difference_in_changes_between_members_as_percent_of_their_mean_size": 12.3}}}, {"quantity": "Cl 2p3/2 binding energy from the Fermi level, in eV", "methods_and_checks": ["Plane-wave PAW DFT in VASP 6.6.1, as the difference of total energies with and without a core hole, corrected on a surface for the hole's periodic images. Each functional takes the same structure, which r²SCAN+rVV10 in our DFT code relaxed, mostly from a learned potential's proposal. Each element's binding energies are tied to one measured line, so the functionals' agreement on their size shows little, and it's their changes between members that test them. The runs have a frozen core, and on our test molecules r²SCAN's 2p shifts of Al, Si, P and S were on average 6 to 7% larger than all-electron PySCF's, by up to 0.6 eV, and some metals' were off by as large a share or more. A small shift whose initial- and final-state parts nearly cancel can be off by a larger one. A member with unlike atoms of an element gives the sort that its note names. Unless the quantity names an element, that atom can be of another element from one member to the next, as the one that binds comes first. Outside metals each face has its own zero, its vacuum level, so a change of binding energy between faces includes that of their potentials, and spectra wouldn't show it as it stands. Members can differ in their site and coverage, and their own records have the known errors."], "members": [{"member": "SiH3Cl", "note": "2p3/2 of Cl, bonded to 3 Mo of the surface; its sort is unchecked against measurements", "r²SCAN": 199.36, "RPBE": 199.4, "PBEsol": 199.43}, {"member": "SiH2Cl2", "note": "2p3/2 of Cl, bonded to 3 Mo of the surface; its sort is unchecked against measurements", "r²SCAN": 199.34, "RPBE": 199.38, "PBEsol": 199.42}, {"member": "SiHCl3", "note": "2p3/2 of Cl, bonded to 3 Mo of the surface; its sort is unchecked against measurements", "r²SCAN": 199.4, "RPBE": 199.44, "PBEsol": 199.49}, {"member": "SiCl4", "note": "2p3/2 of Cl, bonded to 3 Mo of the surface; its sort is unchecked against measurements", "r²SCAN": 199.27, "RPBE": 199.32, "PBEsol": 199.37}], "agreement": {"margin": 0.1, "all methods": {"on_each_member's_sign": {"agree": 4, "disagree": 0}, "on_each_pair's_order": {"agree": 1, "disagree": 0, "too_close_to_tell": 5}}, "RPBE against r²SCAN": {"on_each_member's_sign": {"agree": 4, "disagree": 0}, "on_each_pair's_order": {"agree": 1, "disagree": 0, "too_close_to_tell": 5}, "mean_difference": 0.0425, "mean_absolute_difference_as_percent_of_the_mean_size": 0.0, "mean_absolute_difference_in_changes_between_members_as_percent_of_their_mean_size": null}, "PBEsol against r²SCAN": {"on_each_member's_sign": {"agree": 4, "disagree": 0}, "on_each_pair's_order": {"agree": 1, "disagree": 0, "too_close_to_tell": 5}, "mean_difference": 0.085, "mean_absolute_difference_as_percent_of_the_mean_size": 0.0, "mean_absolute_difference_in_changes_between_members_as_percent_of_their_mean_size": null}}}]}